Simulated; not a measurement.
{"formula": "Sr2MgMoO6", "space_group": "I4/m", "property": "point defect", "of": {"defect": "interstitial H"}, "method": {"name": "r²SCAN supercell at one k-point, searched from several starting structures in PBEsol, corrected for its size, and set against HSE06's band edges", "program": "VASP 6.6.1, with our DFT code for the band edges and the permittivity, and pydefect 0.10.1 for the correction"}, "notes": ["Charges from +1 to −1 were calculated, in a supercell of 60 atoms whose images lie 9.6 Å apart. There, at one mean-value k-point, away from Γ, VASP relaxed ten defect structures with PBEsol, and then, with r²SCAN, the best at each charge that the defect held. A relaxation stops, often at its first step in the second functional, once it is predicted to gain under 4 meV more in the first or 8 meV in the second, and that gain is counted. One that runs out of steps may have up to 50 meV left. The size correction (after Kumagai and Oba) uses a static permittivity of 21 to 25 by axis.", "Only its likeliest places were calculated, so a lower one may have been missed. Only the nearest neighbours are listed, so longer bonds may be left out. In such a compound of Mo, HSE06's gap may be too wide as well as too narrow, and the levels' depths err with it. The edges' error also passes into the formation energies of charged states, and of those with a shallow or localised carrier.", "The remaining notes are on the crystal's structure and ground state.", "A measured crystal that otherwise matches it is reported with a distortion to a lower symmetry, which the calculated one lacks.", "The gap in r²SCAN is typically 20 to 30% too narrow, by our tests."], "caution": "Some of these results are doubtful; see the notes after them.", "structure": {"cell": {"a": 5.559, "c": 7.959}, "sites": [["Sr", "4d", 0, 0.5, 0.25], ["Mg", "2a", 0, 0, 0], ["Mo", "2b", 0, 0, 0.5], ["O", "4e", 0, 0, 0.259], ["O", "8h", 0.2239, 0.2946, 0]], "relaxed_in": "r²SCAN", "starting_structure": "a measured one from the Crystallography Open Database"}, "values": {"host_band_gap_eV": 3.54, "stable_charges": [1, 0], "further_charges_may_be_stable": true, "transition_levels": [{"charges": "+1/0", "above_valence_band_eV": 2.83, "below_conduction_band_eV": 0.71, "kind": "electron localised at the defect"}], "formation_energy_with_fermi_level_at_valence_band_top_eV": {"+1": -1.63, "0": 1.2}, "formation_energy_with_fermi_level_in_mid_gap_eV": 0.14, "growth_for_these_energies": {"favours_the_defect": "most", "chemical_potentials_from_elements_at_0_K_eV": {"H": -0.71}, "in_equilibrium_with": ["H₂ gas at 1000 K and 1 bar"]}, "unpaired_electrons": {"+1": 0, "0": 1}, "capture_of_a_carrier": {"charge_before": 0, "captures": "hole", "zero_phonon_line_eV": 2.83, "relaxation_energy_eV": 0.87, "mean_phonon_energy_meV": 76, "huang_rhys_factor": 11.5, "classical_barrier_to_nonradiative_capture_eV": 1.1, "emission_peak_if_radiative_eV": 1.96, "emission_width_at_300_K_eV": 0.64}}, "ground_state": {"method": "r²SCAN", "program": "our DFT code", "energy_above_hull_meV_per_atom": 0, "magnetic_order": "none"}, "notes_on_the_results": {"notes": ["Aligned by the mean electrostatic potential, HSE06's valence-band top lies 0.73 eV below r²SCAN's, and its conduction-band bottom 0.24 eV above r²SCAN's, whose gap is 2.57 eV with the supercell's settings. Unless it is said below, a deep level stays put while those edges move, so its depth changes by that edge's shift.", "At the level (+1/0) the electron is localised on a single Mo (one with 6 O neighbours). Its energy is taken from the orbital that it fills, in the distorted cell with that orbital empty, since r²SCAN would spread it out, and moves with the conduction-band bottom from r²SCAN to HSE06. It isn't known whether the defect can turn negative, since no starting structure put a second electron into the first one's distortion.", "At a charge of +1, it has 1 O at 0.98 Å. At a charge of 0 the defect has the localised electron. 70% of its orbital is on one Mo, with 23% in all on three O nearby. The Mo's 6 bonds to O, of 1.81 to 2.20 Å, change by between −0.01 and +0.09 Å.", "At a charge of 0 the defect can capture a hole from the valence-band top, which frees 2.83 eV. The atoms then move, by 2.1 amu^½ Å in mass-weighted distance, and give 0.87 eV to phonons, so the emission peaks at 1.96 eV. Of that relaxation, 0.37 eV is the correction for the cell's size, mostly for the ions' polarisation beyond it. The motion and its forces are only those within the cell. By the forces that set off that motion, the phonons' mean energy is 76 meV, and so the Huang–Rhys factor is 12. That makes the band 0.61 eV wide at half its height in the cold, and 0.64 eV at 300 K. The two states' parabolas cross 1.1 eV up, which is the classical barrier to capture without light. Any error in HSE06's gap passes into these energies. Stiff modes rule the phonons' mean energy, so the Huang–Rhys factor is a lower bound. The hole is taken from its band's edge, though by this method it first traps itself in this crystal, by 0.55 eV, which would lower the zero-phonon line by as much. In our tests in GaN, this method's emission peaks were 0.15 to 0.9 eV too low.", "By this method an electron also traps itself in the perfect crystal, by 0.34 eV, so no more than the rest of its depth binds it to the defect.", "With the Fermi level at the valence-band top, the formation energy is 6.40 eV at a charge of −1. By these runs that charge is never stable, and in a larger cell the defect may not keep it.", "H₂ is taken as no richer than at 1000 K and 1 bar, and all else is at 0 K. Steam and hydrogen's other gaseous compounds are counted only as solids at 0 K, so in a crystal that hydrogen reduces easily the true formation energy is higher. With the Fermi level less than 1.63 eV above the valence-band top its energy is below zero, so it would form until it had pushed the Fermi level back.", "The remaining notes are on the crystal's structure and ground state.", "The crystal's relaxation began in space group P-1 with 10 atoms in the primitive cell, and ended within 0.03 Å of the higher symmetry of space group I4/m."], "on_the_method": {"known_error": "This sort of defect wasn't checked systematically, but donors' levels deeper than 0.1 eV were 0.4 eV from measured ones on average, and anion vacancies' 0.6 eV; formation energies were 0.5 eV off for Schottky and Frenkel pairs, nearly all in halides, and a like calculation of neutral oxygen vacancies was 0.8 eV off."}}, "run_times": {"this_property": ["Our DFT code, r²SCAN single point (10 atoms, 4×4×4 k-mesh): 7 s on 4 vCPUs (AMD EPYC).", "Our DFT code, r²SCAN single point (10 atoms, 7×7×7 k-mesh): 10 s on 16 vCPUs (AMD EPYC).", "Our DFT code, HSE06 single point with band energies (10 atoms, 4×4×4 k-mesh, bands at 1 k-point): 35 s on 16 vCPUs (AMD EPYC).", "Our DFT code, r²SCAN single point with band energies (10 atoms, 210 k-points, bands at 4 k-points): 16 s on 4 vCPUs (AMD EPYC).", "Our DFT code, r²SCAN DFPT Γ-point phonons, permittivity and Born charges with their ground state (10 atoms, 5×5×5 k-mesh, further k-points of its own for the field's response): 34 s on 16 vCPUs (AMD EPYC).", "pydefect, finite-size charge corrections, 17 runs: 2 to 3 s each on 4 vCPUs (AMD EPYC), summing to 39 s.", "Its runs, timed or not, include those on the perfect crystal, and any on an element, but not those behind its hull of competing phases."]}}